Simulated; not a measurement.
{"material": "amorphous Dy₀.₉Al₀.₁O₀.₉₁N₀.₃₉ on GaN", "family": "amorphous insulators on GaN and silicon carbide", "design": {"channel": "GaN", "host": "Dy", "guest": "Al", "share": 0.1, "nitrogen": 0.3}, "what": "one cell of amorphous Dy₀.₉Al₀.₁O₀.₉₁N₀.₃₉", "formula": "Al4Dy39N17O39", "method": "Quenched from the melt with the learned potential PET-MAD, which also gave the vibrations, and relaxed with its cell in r²SCAN (our DFT code). The gap with vibrations is from one snapshot, so its difference from the gap at rest is noisy. A gap is at Γ. It passes over one filled level for every 20 anions, and up to as many empty ones that are spread over fewer than ten atoms. The optical permittivity is from r²SCAN in VASP.", "check_against_measurements": {"summary": "Barriers for holes were compared with 18 photoemission values from three groups, mostly of simple oxides on GaN. A change of insulator within one group's values was 0.63 eV off, against 1.03 eV for predicting no change, but among the metal oxides alone it was hardly better than predicting no change. Barriers for electrons failed the same check (1.6 eV off, no better than no change), and oxynitrides, the interface's own dipole and the other properties are unchecked.", "properties": {"barrier for holes": {"bar": "missed, with an error in a change of 0.63 eV, where 0.5 was allowed and predicting no change gives 1.03", "least_change_taken_as_resolved": "0.65 eV"}}, "failed": {"barrier for electrons": "an error in a change of 1.63 eV, against a bar of 0.50 and 1.60 for predicting no change"}}, "known_limit": "Against 12 measured cases on GaN and SiC, ten of this method's conduction edges were within about 0.8 eV, as often high as low. MgO's was about 3 eV too low, and that of an oxide of Al and Ti 1.5 eV too high. So a change in the barrier for electrons between insulators was no better than predicting none. Where our DFT code holds a lanthanide's 4f shell in the core, it uses pslibrary's PAW files with an added f projector. That projector was set by agreement with VASP, so a repeat in VASP isn't wholly independent.", "caveats": ["The learned potential treated Dy as Y. DFT has Dy with its 4f shell in the core, so the edges leave out any 4f levels.", "By our own rule, a cell is partly crystallised if its cations' strongest Bragg peak is over half a perfect crystal's. Glassy ones have 0.15 to 0.4 of it, and some lie between.", "The hybrid's gaps of these glasses can miss those of real films by about 2 eV either way. Silica's is 9.9 eV against a measured 8.9 (Afanas'ev and Stesmans, 2000), and MgO's barriers on GaN are 2.3 eV for holes and 0.1 for electrons, against a measured 1.2 and 2.8 (Supardan and colleagues, 2019)."], "quench_ps": 13.8, "partly_crystallised": false, "density_g_cm3": 7.879, "optical_permittivity_zz": 4.529, "gap_ev": {"r2scan": 2.314, "hse06": 3.048, "dielectric_dependent_pbe0": 3.556, "dielectric_dependent_pbe0_with_vibrations": 3.489}, "cations": {"Al": {"anions_around": 4.5, "median_bond_angstrom": 1.883}, "Dy": {"anions_around": 5.769, "median_bond_angstrom": 2.313}}, "largest_force_left_ev_angstrom": 0.012, "structure_from_learned_potential": {"lattice_angstrom": [[11.59, 0.0, 0.0], [0.0, 11.59, 0.0], [0.0, 0.0, 11.59]], "sites_fractional": [["Al", 0.9217, 0.5122, 0.246], ["O", 0.9459, 0.3034, 0.8442], ["N", 0.9364, 0.1746, 0.5117], ["Dy", 0.0905, 0.9389, 0.7883], ["Dy", 0.0893, 0.0327, 0.2582], ["Dy", 0.5748, 0.9977, 0.6521], ["Dy", 0.0083, 0.705, 0.0629], ["Dy", 0.3285, 0.8217, 0.653], ["O", 0.7071, 0.273, 0.0573], ["N", 0.2329, 0.8443, 0.3515], ["N", 0.2083, 0.5003, 0.7788], ["Dy", 0.4391, 0.3946, 0.3531], ["N", 0.489, 0.5429, 0.4826], ["Dy", 0.3368, 0.5044, 0.6242], ["N", 0.5898, 0.7303, 0.2246], ["Dy", 0.8626, 0.5678, 0.5445], ["Dy", 0.3549, 0.0045, 0.3779], ["N", 0.2311, 0.3378, 0.5632], ["Dy", 0.3591, 0.1855, 0.1233], ["Dy", 0.7222, 0.7093, 0.0958], ["O", 0.723, 0.0829, 0.7985], ["O", 0.6436, 0.3707, 0.8459], ["Dy", 0.2265, 0.5034, 0.1438], ["O", 0.3826, 0.5271, 0.0207], ["Dy", 0.0852, 0.0615, 0.5438], ["Dy", 0.3589, 0.6991, 0.4015], ["Dy", 0.8735, 0.1636, 0.7006], ["O", 0.4642, 0.2932, 0.0002], ["Dy", 0.7921, 0.917, 0.8485], ["Dy", 0.8329, 0.8568, 0.5665], ["Al", 0.4678, 0.6369, 0.1194], ["O", 0.3426, 0.6505, 0.2155], ["Dy", 0.3354, 0.3749, 0.8851], ["O", 0.7233, 0.7166, 0.4735], ["Dy", 0.6045, 0.3864, 0.6328], ["Dy", 0.8166, 0.4342, 0.8034], ["O", 0.9553, 0.8619, 0.9418], ["Dy", 0.1287, 0.3274, 0.4059], ["O", 0.7913, 0.1654, 0.318], ["N", 0.4344, 0.6614, 0.7435], ["Dy", 0.5448, 0.7638, 0.8626], ["N", 0.717, 0.0034, 0.4919], ["O", 0.9966, 0.4221, 0.5131], ["N", 0.1805, 0.7742, 0.7756], ["O", 0.9735, 0.7201, 0.5375], ["Dy", 0.0973, 0.6466, 0.672], ["Dy", 0.3435, 0.2005, 0.6411], ["O", 0.433, 0.3624, 0.7073], ["O", 0.9525, 0.5315, 0.7192], ["N", 0.4695, 0.8309, 0.5044], ["Dy", 0.6418, 0.5759, 0.348], ["Dy", 0.8593, 0.2297, 0.1523], ["Dy", 0.5823, 0.6819, 0.6088], ["O", 0.0485, 0.6043, 0.2422], ["O", 0.4192, 0.7774, 0.0314], ["Dy", 0.3449, 0.0374, 0.8632], ["Dy", 0.2867, 0.6512, 0.8824], ["O", 0.2642, 0.2126, 0.8266], ["O", 0.7069, 0.5424, 0.6606], ["O", 0.4484, 0.9046, 0.779], ["O", 0.6255, 0.3266, 0.4469], ["N", 0.968, 0.9511, 0.4091], ["O", 0.444, 0.2243, 0.2814], ["O", 0.2426, 0.0029, 0.6617], ["O", 0.9631, 0.3614, 0.2445], ["O", 0.7905, 0.3277, 0.6423], ["Dy", 0.2546, 0.8236, 0.1523], ["O", 0.5307, 0.4901, 0.2106], ["Dy", 0.0544, 0.7747, 0.3626], ["Al", 0.8533, 0.0656, 0.4256], ["O", 0.4629, 0.1073, 0.5167], ["Dy", 0.0976, 0.1988, 0.9346], ["N", 0.8164, 0.5097, 0.3629], ["Dy", 0.601, 0.1884, 0.9039], ["O", 0.2422, 0.6608, 0.5462], ["N", 0.6853, 0.8253, 0.7217], ["O", 0.2793, 0.0206, 0.1912], ["Dy", 0.0795, 0.3658, 0.6873], ["O", 0.9197, 0.9577, 0.7006], ["O", 0.1783, 0.6625, 0.0412], ["Dy", 0.597, 0.1458, 0.377], ["O", 0.1836, 0.1304, 0.3977], ["O", 0.6764, 0.8631, 0.996], ["O", 0.4679, 0.0649, 0.0068], ["N", 0.0604, 0.8588, 0.1601], ["Dy", 0.6164, 0.8596, 0.3819], ["N", 0.9898, 0.1039, 0.0943], ["N", 0.5252, 0.9918, 0.2815], ["Al", 0.0353, 0.9618, 0.035], ["O", 0.2189, 0.318, 0.0452], ["N", 0.1643, 0.0094, 0.9475], ["Dy", 0.5288, 0.921, 0.1105], ["O", 0.4869, 0.1326, 0.7611], ["O", 0.8614, 0.5792, 0.112], ["Dy", 0.5888, 0.4222, 0.0381], ["O", 0.0596, 0.1466, 0.728], ["O", 0.5967, 0.6163, 0.0041], ["Dy", 0.8321, 0.3233, 0.4403], ["O", 0.2602, 0.4159, 0.303]]}, "structure_after_r2scan": {"lattice_angstrom": [[11.596, -0.06, 0.009], [-0.06, 11.645, 0.161], [0.009, 0.161, 11.407]], "sites_fractional": [["Al", 0.9211, 0.5137, 0.2449], ["O", 0.9467, 0.2974, 0.8404], ["N", 0.9407, 0.1765, 0.5104], ["Dy", 0.0906, 0.9346, 0.7915], ["Dy", 0.0926, 0.0336, 0.2592], ["Dy", 0.5764, 0.0012, 0.6535], ["Dy", 0.0061, 0.707, 0.0646], ["Dy", 0.3311, 0.8228, 0.6518], ["O", 0.7122, 0.2788, 0.0548], ["N", 0.2363, 0.8456, 0.3507], ["N", 0.2063, 0.4996, 0.7795], ["Dy", 0.4356, 0.3916, 0.3543], ["N", 0.4895, 0.5401, 0.488], ["Dy", 0.3345, 0.503, 0.6214], ["N", 0.5854, 0.7301, 0.2292], ["Dy", 0.8629, 0.5697, 0.5419], ["Dy", 0.3571, 0.0067, 0.3769], ["N", 0.2294, 0.3407, 0.5633], ["Dy", 0.3589, 0.1864, 0.1223], ["Dy", 0.7199, 0.7094, 0.1007], ["O", 0.7209, 0.0819, 0.7968], ["O", 0.6379, 0.373, 0.8431], ["Dy", 0.2229, 0.5042, 0.1428], ["O", 0.3778, 0.5271, 0.0207], ["Dy", 0.085, 0.0589, 0.546], ["Dy", 0.3616, 0.7019, 0.3994], ["Dy", 0.8773, 0.1608, 0.7011], ["O", 0.4669, 0.2954, 0.0011], ["Dy", 0.7913, 0.9177, 0.8498], ["Dy", 0.8338, 0.8563, 0.5668], ["Al", 0.4659, 0.6349, 0.1217], ["O", 0.3391, 0.6478, 0.2159], ["Dy", 0.3347, 0.3741, 0.8854], ["O", 0.7242, 0.7162, 0.4748], ["Dy", 0.6012, 0.3861, 0.6316], ["Dy", 0.8156, 0.4273, 0.8014], ["O", 0.9551, 0.8644, 0.944], ["Dy", 0.1245, 0.3243, 0.406], ["O", 0.794, 0.1698, 0.3155], ["N", 0.4331, 0.6639, 0.7448], ["Dy", 0.5431, 0.764, 0.8648], ["N", 0.7193, 0.0045, 0.491], ["O", 0.9958, 0.4227, 0.5126], ["N", 0.1791, 0.7724, 0.7713], ["O", 0.9733, 0.7222, 0.537], ["Dy", 0.0981, 0.6455, 0.6684], ["Dy", 0.3415, 0.1999, 0.64], ["O", 0.4292, 0.361, 0.7065], ["O", 0.9525, 0.528, 0.7178], ["N", 0.4726, 0.8291, 0.5041], ["Dy", 0.638, 0.5738, 0.352], ["Dy", 0.866, 0.2354, 0.1492], ["Dy", 0.5835, 0.6791, 0.612], ["O", 0.0461, 0.6079, 0.2439], ["O", 0.4181, 0.7789, 0.0321], ["Dy", 0.3455, 0.0344, 0.8627], ["Dy", 0.2842, 0.6488, 0.8817], ["O", 0.269, 0.2092, 0.829], ["O", 0.7083, 0.5382, 0.6579], ["O", 0.4498, 0.9056, 0.7783], ["O", 0.6238, 0.3276, 0.444], ["N", 0.9703, 0.9537, 0.4109], ["O", 0.4437, 0.2238, 0.2817], ["O", 0.2469, 0.0036, 0.6637], ["O", 0.9666, 0.3658, 0.2439], ["O", 0.7872, 0.3231, 0.643], ["Dy", 0.2529, 0.8263, 0.1483], ["O", 0.5274, 0.4915, 0.2113], ["Dy", 0.0577, 0.7767, 0.3625], ["Al", 0.8562, 0.0683, 0.4242], ["O", 0.4656, 0.1074, 0.5164], ["Dy", 0.1002, 0.1936, 0.9314], ["N", 0.814, 0.51, 0.3613], ["Dy", 0.5998, 0.19, 0.9031], ["O", 0.2423, 0.6599, 0.5429], ["N", 0.6863, 0.8224, 0.7247], ["O", 0.28, 0.0215, 0.1903], ["Dy", 0.0766, 0.3688, 0.6871], ["O", 0.9201, 0.9578, 0.7006], ["O", 0.1768, 0.6687, 0.0414], ["Dy", 0.5991, 0.147, 0.3738], ["O", 0.1859, 0.1312, 0.3995], ["O", 0.6768, 0.8641, 0.0008], ["O", 0.4682, 0.068, 0.0058], ["N", 0.058, 0.8588, 0.166], ["Dy", 0.6181, 0.8609, 0.3827], ["N", 0.991, 0.1041, 0.0942], ["N", 0.5264, 0.9926, 0.2801], ["Al", 0.0333, 0.9619, 0.0382], ["O", 0.2198, 0.3138, 0.0432], ["N", 0.166, 0.0033, 0.9515], ["Dy", 0.5281, 0.9209, 0.1088], ["O", 0.4891, 0.1349, 0.7587], ["O", 0.8601, 0.58, 0.1091], ["Dy", 0.5907, 0.423, 0.037], ["O", 0.0628, 0.1399, 0.733], ["O", 0.5942, 0.6186, 0.0081], ["Dy", 0.83, 0.325, 0.4412], ["O", 0.2587, 0.4096, 0.3003]]}, "run_times": ["r²SCAN and HSE06 on the channel's crystal in our DFT code (4 atoms): 11 s on 16 vCPUs (Intel Xeon).", "melt, quench and vibrations of the glass with PET-MAD, 6 runs (99 atoms): 1,153 to 1,555 s each on 4 vCPUs (AMD EPYC).", "r²SCAN relaxation of the glass in our DFT code, 6 runs (99 atoms): 160 to 822 s each on 16 vCPUs (Intel Xeon).", "levels of the glass in our DFT code, once with HSE06 and twice with dielectric-dependent PBE0, 6 runs (99 atoms): 350 to 639 s each on 16 vCPUs (Intel Xeon).", "melt and quench of the insulator on the channel with PET-MAD, 10 runs (284 atoms): 993 to 1,616 s each on 16 vCPUs (AMD EPYC, Intel Xeon).", "r²SCAN relaxation of the stack in our DFT code, 10 runs (374 atoms): 540 to 2,486 s each on 16 vCPUs (Intel Xeon)."]}